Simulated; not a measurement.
{"material": "amorphous Ge₂As₃Se₅", "defect": "electrons trapped by the film itself, singly and as a closed-shell pair", "method": "These results are calculated by density functional theory, in the hybrid HSE06 unless a key names another functional. The film is modelled by 6 periodic cells, with no surface, which were chosen from 10 for a low energy and a wide gap. First a learned NEP potential quenched them from the melt at about 0.5 K/ps under 0.3 GPa, and the learned PET-MAD-S 1.6 annealed those. r²SCAN then aged each by keeping whichever of over 100 local disturbances lowered it, and r²SCAN+rVV10 relaxed it to zero stress. Plain r²SCAN then relaxed its atoms once more. Each site is one cell, with the deepest trap that was found in it at each charge. A pair can lie elsewhere than a single carrier, or switch several bonds, so U needn't be one trap's. A plane-wave PAW code relaxed each charge at fixed volume and spin, first in r²SCAN (500 eV) from distorted starts and from the neighbouring charges' structures, and then in HSE06 (450 eV) from the best of those, at Γ. Spin–orbit coupling and zero-point motion are left out. Charged cells have Kumagai and Oba's correction, and vertical levels that of Gake et al., both in our own code, with the film's dielectric constants from perturbation theory in r²SCAN, at Γ in one to three of its cells.", "known_error": "The cell's size and the search weren't tested for this film. In oxides and nitrides each moved a site's level in HSE06 by about 0.2 eV, which is as large as many of these depths. A pair of carriers is seldom located here, and counts as trapped even where it isn't located.", "check_against_measurements": "Only one quantity was checked in a chalcogenide glass. In As₂Se₃, HSE06's U of a trapped electron or hole averaged −0.39 eV, with a standard deviation of 0.31 over 12 values, against −0.72 for native defects from photoconductivity. That has the right sign, but misses our bar of 0.3 eV, and the measured defects needn't be these.", "definitions": "A level is the Fermi level at which two relaxed charges are equal in energy, whatever barrier lies between them. A vertical level keeps the atoms of its first charge, and has no attraction between electron and hole. Each method's edges are its own highest filled and lowest empty levels of the same cell with nothing added. They can be tail states, and they and the film's own traps can lie on the miscoordinated atoms that a fast quench leaves. U is the level at which a charge gains an electron less that at which it loses one. A carrier counts as spread if under about half of it lies in a sphere of 15 atoms' volume. So small a cell can't hold a shallow, hydrogen-like state. A state with no unpaired electron is spin-restricted. Each method has its own state of each charge, which is the lowest that it found, except that one with a spread carrier has to be 0.7 eV lower to count. Charges that weren't tried can be lower, as the film itself can trap further carriers. A bond is any contact within 0.45 Å of the covalent radii's sum that no third atom bridges at over 80°. An atom's spin or share is that in its Voronoi cell.", "charges_tried": ["0", "−1", "−2"], "site": "5 of 6", "the_host_cells_atoms_by_number_of_bonds_in_r2scan": {"As": {"3": 29, "4": 1}, "Ge": {"3": 3, "4": 17}, "Se": {"1": 1, "2": 46, "3": 3}}, "structure_before_relaxing_made_from_the_r2scan_host": {"lattice_angstrom": [[14.391, -0.14, -0.372], [-0.144, 13.888, 0.066], [-0.38, 0.065, 14.106]], "positions_angstrom": {"As1": [8.66, 11.35, 7.5], "As2": [2.48, 5.3, 7.93], "As3": [3.0, 0.34, 1.13], "As4": [3.12, 10.85, 0.71], "As5": [1.85, 2.69, 5.56], "As6": [11.99, 6.53, 7.78], "As7": [6.16, 4.42, 0.95], "As8": [7.39, 11.2, 0.31], "As9": [11.09, 9.78, 2.82], "As10": [5.56, 4.96, 12.07], "As11": [8.63, 13.39, 0.31], "As12": [7.37, 0.71, 12.37], "As13": [3.68, 4.65, 1.24], "As14": [9.27, 1.41, 11.04], "As15": [12.22, 7.6, 10.04], "As16": [1.13, 12.46, 0.78], "As17": [0.88, 1.05, 3.97], "As18": [0.22, 8.37, 10.2], "As19": [3.37, 6.81, 0.1], "As20": [0.83, 0.26, 8.33], "As21": [4.0, 6.83, 9.21], "As22": [10.7, 11.14, 6.11], "As23": [2.79, 1.25, 7.26], "As24": [3.18, 0.12, 3.65], "As25": [3.19, 5.7, 12.06], "As26": [0.86, 5.23, 9.76], "As27": [5.57, 13.13, 9.37], "As28": [2.09, -1.55, 9.57], "As29": [11.14, 12.99, 0.33], "As30": [2.42, 3.39, 12.69], "Ge31": [7.72, 8.87, 9.63], "Ge32": [3.46, 3.07, 8.95], "Ge33": [13.32, 4.38, 8.03], "Ge34": [7.06, 6.67, 1.34], "Ge35": [0.52, 8.73, 12.63], "Ge36": [2.26, 7.43, 5.16], "Ge37": [11.23, 0.54, 12.34], "Ge38": [-0.21, 9.18, 3.69], "Ge39": [14.09, 3.54, 5.81], "Ge40": [8.17, 8.22, 13.15], "Ge41": [10.41, 3.67, 6.34], "Ge42": [7.9, 0.72, 6.89], "Ge43": [13.41, 11.52, 11.48], "Ge44": [5.3, 7.32, 7.19], "Ge45": [5.63, 5.41, 4.18], "Ge46": [10.81, 4.38, 10.26], "Ge47": [8.0, 12.78, 3.76], "Ge48": [1.47, 11.35, 6.07], "Ge49": [13.1, 2.35, 0.93], "Ge50": [11.97, 4.51, 3.61], "Se51": [12.42, 7.8, 2.33], "Se52": [13.13, 11.14, 3.05], "Se53": [3.05, 11.17, 7.84], "Se54": [1.85, 8.49, 2.9], "Se55": [-0.6, 10.59, 9.71], "Se56": [8.07, 0.72, 2.11], "Se57": [4.66, 2.68, 12.24], "Se58": [12.87, 2.21, 12.68], "Se59": [5.87, 8.26, 13.76], "Se60": [5.8, 9.75, 10.46], "Se61": [6.45, 1.46, 8.64], "Se62": [12.34, 5.69, 11.5], "Se63": [9.08, 10.38, 13.49], "Se64": [11.56, 12.78, 10.75], "Se65": [0.65, 13.22, 12.59], "Se66": [9.2, 3.66, 11.82], "Se67": [6.91, 12.47, 11.3], "Se68": [2.54, 9.98, 12.57], "Se69": [0.93, 2.66, 2.11], "Se70": [9.85, 5.67, 8.45], "Se71": [5.88, 5.38, 9.74], "Se72": [0.58, 6.73, 13.93], "Se73": [11.83, 4.32, 1.25], "Se74": [9.71, 10.14, 9.27], "Se75": [1.31, 2.92, 10.5], "Se76": [14.17, 12.82, 6.17], "Se77": [7.28, 10.79, 2.7], "Se78": [4.29, 8.77, 5.65], "Se79": [3.61, 14.01, 10.41], "Se80": [13.07, 9.85, 13.12], "Se81": [12.08, 2.67, 9.19], "Se82": [9.37, 6.72, 0.75], "Se83": [6.48, 13.12, 5.54], "Se84": [13.98, 5.49, 4.41], "Se85": [5.69, 5.04, 6.46], "Se86": [10.02, 5.38, 4.53], "Se87": [8.38, 2.53, 5.53], "Se88": [3.35, 5.24, 3.55], "Se89": [8.77, 7.26, 11.12], "Se90": [12.0, 0.52, 1.98], "Se91": [12.29, 2.34, 4.7], "Se92": [10.27, 12.77, 4.38], "Se93": [6.65, 3.58, 3.09], "Se94": [7.54, 8.09, 7.38], "Se95": [2.49, 11.64, 3.9], "Se96": [9.58, 13.54, 8.01], "Se97": [0.33, 9.18, 6.1], "Se98": [4.55, 12.74, 0.23], "Se99": [6.63, 7.44, 3.52], "Se100": [10.45, 9.02, 5.02]}}, "gap_in_hse06_ev": 1.5, "gap_in_r2scan_ev": 1.07, "levels": [{"charges": "0/−1", "above_valence_edge_in_hse06_ev": 1.2, "below_conduction_edge_in_hse06_ev": 0.3, "above_valence_edge_in_r2scan_ev": 0.95}, {"charges": "−1/−2", "above_valence_edge_in_hse06_ev": 1.1, "below_conduction_edge_in_hse06_ev": 0.4, "above_valence_edge_in_r2scan_ev": 0.86}, {"charges": "0/−2", "above_valence_edge_in_hse06_ev": 1.15, "below_conduction_edge_in_hse06_ev": 0.35, "above_valence_edge_in_r2scan_ev": 0.9}], "vertical_levels": [{"from_charge": "−1", "to_charge": "0", "above_valence_edge_in_hse06_ev": 0.44, "below_conduction_edge_in_hse06_ev": 1.06}, {"from_charge": "−1", "to_charge": "−2", "above_valence_edge_in_hse06_ev": 1.69, "below_conduction_edge_in_hse06_ev": -0.19, "notes_on_hse06": ["Here it lies within the conduction band."]}], "u_by_charge_in_hse06_ev": {"−1": -0.1}, "states_in_hse06": [{"charge": "0", "unpaired_electrons": 0, "lowest_of_the_charges_tried_at_fermi_levels": "below 1.15 eV", "unpaired_electrons_tried_in_either_method": [0], "starts": {"HSE06": 1, "r²SCAN": 4}, "largest_force_ev_per_angstrom": 0.02}, {"charge": "−1", "unpaired_electrons": 1, "carriers": "bound", "correction_included_in_hse06_ev": 0.14, "atoms_with_most_spin": [{"atom": "As29", "spin": 0.57, "bonds": "Se at 2.34, Ge at 2.42 Å"}], "other_minima": [{"uncorrected_energy_over_this_in_hse06_ev": 0.49, "unpaired_electrons": 1}], "unpaired_electrons_tried_in_either_method": [1], "starts": {"HSE06": 6, "r²SCAN": 16}, "largest_force_ev_per_angstrom": 0.034, "relaxed_positions_of_atoms_that_moved_over_0.15_angstrom": {"As29": [11.75, 12.8, 0.24], "Se56": [7.87, 0.71, 2.05], "Se64": [11.68, 12.85, 10.66], "Se85": [5.54, 5.11, 6.43]}}, {"charge": "−2", "unpaired_electrons": 0, "carriers": "paired, and not located", "lowest_of_the_charges_tried_at_fermi_levels": "above 1.15 eV", "correction_included_in_hse06_ev": 0.5, "shortest_new_or_shortened_bonds_of_the_film": ["As18–As26 at 2.49 Å"], "unpaired_electrons_tried_in_either_method": [0], "starts": {"HSE06": 1, "r²SCAN": 22}, "largest_force_ev_per_angstrom": 0.036, "relaxed_positions_of_atoms_that_moved_over_0.15_angstrom": {"As2": [2.37, 5.31, 8.18], "As3": [2.82, 0.16, 1.11], "As4": [2.9, 10.65, 0.55], "As14": [9.34, 1.53, 11.12], "As15": [12.38, 7.77, 9.78], "As16": [0.96, 12.29, 0.64], "As18": [0.43, 7.93, 9.83], "As19": [3.35, 6.71, -0.06], "As24": [3.05, 0.01, 3.6], "As25": [3.18, 5.51, 11.95], "As26": [0.81, 5.48, 10.07], "As28": [1.93, -1.64, 9.53], "As30": [2.5, 3.15, 12.53], "Ge33": [13.43, 4.52, 8.2], "Ge35": [0.59, 8.6, 12.23], "Ge39": [14.2, 3.58, 5.98], "Ge43": [13.38, 11.56, 11.25], "Ge50": [12.03, 4.47, 3.75], "Se55": [-0.67, 11.01, 9.45], "Se57": [4.81, 2.62, 12.09], "Se62": [12.21, 6.03, 11.46], "Se64": [11.4, 12.81, 10.88], "Se66": [9.26, 3.79, 11.88], "Se67": [7.05, 12.52, 11.38], "Se68": [2.52, 9.99, 12.35], "Se73": [11.82, 4.3, 1.4], "Se75": [1.43, 2.44, 10.52], "Se76": [14.28, 12.84, 6.01], "Se79": [3.7, 13.86, 10.38], "Se80": [13.14, 9.73, 12.76], "Se81": [12.15, 2.8, 9.33], "Se85": [5.52, 5.08, 6.41], "Se91": [12.39, 2.35, 4.87], "Se98": [4.38, 12.54, 0.33]}}], "converged_relaxations_on_16_vcpus": {"HSE06": {"count": 8, "median_seconds": 462, "longest_seconds": 571}, "r²SCAN": {"count": 42, "median_seconds": 76, "longest_seconds": 136}}}